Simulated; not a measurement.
{"formula": "Rb6AlSb3", "space_group": "P2_1/m", "property": "lattice thermal conductivity", "of": {"temperature_K": 300}, "method": {"name": "the phonons' Boltzmann equation with three-phonon, four-phonon and isotope scattering, and wave-like tunnelling between branches, on forces from r²SCAN+rVV10", "program": "The DFT code, phono3py 4.13 and FourPhonon 1.3, with our own scripts for the force constants", "known_error": "In our test of r²SCAN near 300 K on 7 crystals with such strongly damped phonons, it was typically a factor of 1.4 from the measured value, and mostly too low."}, "notes": ["The conductivity is a mean over directions, for the perfect lattice as it is at 0 K, whether or not that survives to this temperature.", "The force constants were fitted to the forces in 70 randomly displaced supercells, with Born charges found by perturbation theory with r²SCAN.", "The strongest bonds set the cubic forces' share, which says little of a loosely held atom.", "The carriers' medians are weighted by the heat that each mode carries, and that of the free path needn't be the product of the other two. These medians follow whichever modes still carry the heat, so more scattering can raise them.", "Branches are counted from the lowest at each wavevector.", "The phonons' mesh has 385 wavevectors, and a listed mode's share of the heat is that of all its equivalent wavevectors together. The modes nearest Γ also stand for the longer waves that the mesh misses, so their shares, and those of the lowest frequencies, depend on the mesh. The four-phonon rates are sampled at random, so the lifetime and share of a mode that is scattered mostly that way can be far off.", "Tunnelling between branches is in the conductivity, and is left out of the shares of the heat and of the medians.", "An element's sites are numbered in the order in which the structure lists them.", "Wavevectors q are in the reciprocal axes of the conventional cell.", "The values leave out spin–orbit coupling.", "The remaining notes are on the crystal's structure and ground state.", "Without spin–orbit coupling, a narrow gap in r²SCAN+rVV10 of a compound of Sb, Te, Hg or Tl can be too wide as well as too narrow."], "caution": "Some of these results are doubtful; see the notes after them.", "values": {"conductivity_W_per_m_K": 0.38, "conductivity_by_axis_W_per_m_K": {"a": 0.34, "b": 0.43, "c": 0.36}, "isotopically_pure_conductivity_W_per_m_K": 0.38, "conductivity_in_100_nm_grains_W_per_m_K": 0.34, "conductivity_by_axis_within_one_100_nm_grain_W_per_m_K": {"a": 0.31, "b": 0.4, "c": 0.32}, "frequency_below_which_heat_is_carried_in_100_nm_grains_cm-1": {"50%": 25, "90%": 81}, "percent_of_heat_by_the_lowest_three_branches_in_100_nm_grains": 57, "lattice_thermal_diffusivity_mm2_per_s": 0.37, "isochoric_heat_capacity_MJ_per_m3_K": 1.02, "heat_carriers": {"median_free_path_nm": 7.4, "median_speed_km_per_s": 1.3, "median_lifetime_ps": 6.0, "percent_of_heat_capacity_that_carries_half_the_heat": 0.92}, "frequency_below_which_heat_is_carried_cm-1": {"50%": 22, "90%": 78}, "percent_of_heat_by_frequency_cm-1": {"0 to 50": 76, "50 to 100": 18, "100 to 150": 0, "150 to 200": 0, "200 to 250": 0, "250 to 300": 1, "over 300": 4}, "percent_of_heat_by_branch": {"1": 18, "2": 23, "3": 22, "4": 3, "5": 3, "6": 2, "7 to 60": 31}, "modes_that_carry_the_most_heat": [{"branch": 3, "at": "q = (0, 1/11, 0)", "equivalent_wavevectors": 2, "frequency_cm-1": 14, "speed_km_per_s": 2.8, "lifetime_ps": 18, "percent_of_heat": 2.7}, {"branch": 3, "at": "q = (0, 1/11, 1/5)", "equivalent_wavevectors": 4, "frequency_cm-1": 20, "speed_km_per_s": 2.5, "lifetime_ps": 11, "percent_of_heat": 2.7}, {"branch": 3, "at": "q = (0, 0, 1/5)", "equivalent_wavevectors": 2, "frequency_cm-1": 15, "speed_km_per_s": 2.6, "lifetime_ps": 15, "percent_of_heat": 2.4}, {"branch": 2, "at": "q = (1/7, 0, 0)", "equivalent_wavevectors": 2, "frequency_cm-1": 8, "speed_km_per_s": 1.8, "lifetime_ps": 35, "percent_of_heat": 2.0}, {"branch": 3, "at": "q = (1/7, 0, −1/5)", "equivalent_wavevectors": 2, "frequency_cm-1": 18, "speed_km_per_s": 2.6, "lifetime_ps": 14, "percent_of_heat": 2.0}, {"branch": 3, "at": "q = (1/7, 1/11, −1/5)", "equivalent_wavevectors": 4, "frequency_cm-1": 22, "speed_km_per_s": 2.5, "lifetime_ps": 9.4, "percent_of_heat": 2.0}, {"branch": 2, "at": "q = (0, 0, 1/5)", "equivalent_wavevectors": 2, "frequency_cm-1": 10, "speed_km_per_s": 1.8, "lifetime_ps": 26, "percent_of_heat": 1.9}, {"branch": 3, "at": "q = (1/7, 1/11, 0)", "equivalent_wavevectors": 4, "frequency_cm-1": 16, "speed_km_per_s": 2.3, "lifetime_ps": 10.0, "percent_of_heat": 1.8}], "heat_capacity_weighted_anharmonic_linewidth_percent_of_frequency": 4.2, "cubic_forces_at_classical_thermal_displacements_percent_of_harmonic": 25, "four_phonon_percent_of_heat_carrying_phonons_scattering": 17, "tunnelling_percent_of_conductivity": 35}, "structure": {"cell": {"a": 10.561, "b": 6.207, "c": 12.325, "beta": 100.74}, "sites": [["Rb", "2e", 0.0408, 0.25, 0.0765], ["Rb", "2e", 0.0518, 0.25, 0.4517], ["Rb", "2e", 0.3669, 0.25, 0.9799], ["Rb", "2e", 0.3802, 0.25, 0.328], ["Rb", "2e", 0.4049, 0.25, 0.6334], ["Rb", "2e", 0.7467, 0.25, 0.216], ["Al", "2e", 0.8232, 0.25, 0.7196], ["Sb", "2e", 0.0737, 0.25, 0.7711], ["Sb", "2e", 0.6796, 0.25, 0.8765], ["Sb", "2e", 0.7114, 0.25, 0.5117]], "relaxed_in": "r²SCAN+rVV10", "starting_structure": "a measured one from the Crystallography Open Database"}, "ground_state": {"method": "r²SCAN+rVV10", "program": "dft", "energy_above_hull_meV_per_atom": 0, "magnetic_order": "none"}, "notes_on_the_results": {"notes": ["The conductivity would be 25% higher without four-phonon scattering, and unchanged in the relaxation-time approximation.", "Our own correction for the longest sound waves, which phono3py's mesh samples poorly, gives 9% of the conductivity.", "The grains' walls are taken to scatter every phonon. The conductivity in grains includes 0.13 W/(m K) of tunnelling, which was calculated again with the walls' scattering added to the modes' widths. The values by axis within one grain include tunnelling.", "Tunnelling isn't calculated again for the mean values without four-phonon scattering and with one isotope of each element, but is held at 0.13 W/(m K).", "By the fitted force constants, the lowest optical mode at Γ is 26 cm⁻¹, moving the atoms mostly along b, with 58% of its kinetic energy on Sb (32% on Sb1 and 24% on Sb2) and 42% on Rb (26% on Rb6 and 13% on Rb3); and the lowest mode of the waves that double the cell, at q = (1/2, 0, 0), is 14 cm⁻¹, moving the atoms mostly along b, with 51% of its kinetic energy on Sb (25% on Sb2 and 14% on Sb1) and 48% on Rb (18% on Rb3 and 12% on Rb6). Under 40 cm⁻¹ the fit can be off by tens of cm⁻¹, and can hide a weak instability. A mode can be low because its atoms are heavy, so these shares needn't show which atom is held most loosely.", "At 300 K its phonons are strongly damped. Heat then also shifts their frequencies, which is left out, and can change the value by a third or more.", "A separate calculation of its harmonic spectrum, by frozen waves, found no imaginary mode at its own wavevectors."]}, "run_times": {"this_property": ["Drawing of randomly displaced supercells: 1 s on 4 vCPUs (Intel Xeon).", "r²SCAN+rVV10 single point, 74 runs: from 13 s (60 atoms, 3 k-points) to 69 s (100 atoms, 2×2×2 k-mesh) on 16 vCPUs, summing to 33 min.", "r²SCAN DFPT permittivity and Born charges with their ground state (20 atoms, 32 k-points, further k-points of its own for the field's response): 2.7 min on 16 vCPUs (AMD EPYC).", "phono3py and FourPhonon, phonon Boltzmann transport with three-phonon scattering and randomly sampled four-phonon processes, after a fit of force constants to given forces (20 atoms, 385 three-phonon q-points): 7.8 min on 16 vCPUs (Intel Xeon).", "Together these used 12 vCPU-hours."]}}